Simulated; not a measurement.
{"formula": "C28H12F4I2N2", "space_group": "P-1", "property": "relaxed structure and formation energy", "method": {"name": "r²SCAN+rVV10", "program": "dft", "known_error": "On molecular and organic crystals with hydrogen in our tests, none with a Hubbard U, it put 14 formation energies 0.1 eV per atom below their measured enthalpies, and made volumes 5% too small, on average. Its competing phases and elements may have used any of our builds. Put on one zero, their energies agreed within 0.13 meV per atom in nine of ten, but about one magnetic run in fifty ended in another state."}, "notes": ["The values with spin–orbit coupling rest on a further run, with no atom moved. All the others leave it out.", "The hull is built from a list of measured and predicted phases of these elements, in the same method. Most of those were relaxed by a learned potential and then loosely by DFT, which in a few left the potential's cell as it was.", "The formation energy leaves out zero-point energy, which matters with so much hydrogen.", "The cohesive energy is relative to free atoms, and not to free molecules.", "An organic compound can lie far above the hull and still keep, since its bonds change only over high barriers.", "The groups are judged by their atoms' distances, and leave out bonds to metals.", "A label such as C1 counts that element's sites, in the structure's order.", "The formation energy is relative to graphite, H₂ molecules, N₂ molecules, solid I₂ and F₂ molecules.", "Our list of phases has no other structure of this formula, so none was compared."], "caution": "Some of these results are doubtful; see the notes after them.", "structure": {"cell": {"a": 3.951, "b": 7.274, "c": 19.932, "alpha": 80.95, "beta": 84.55, "gamma": 82.56}, "sites": [["C", "2i", 0.0154, 0.0348, 0.0287], ["C", "2i", 0.0233, 0.0467, 0.2045], ["C", "2i", 0.0473, 0.0961, 0.0812], ["C", "2i", 0.0949, 0.1579, 0.1426], ["C", "2i", 0.199, 0.2497, 0.2676], ["C", "2i", 0.2249, 0.3319, 0.144], ["C", "2i", 0.2793, 0.377, 0.2088], ["C", "2i", 0.3008, 0.4578, 0.085], ["C", "2i", 0.3451, 0.3698, 0.5502], ["C", "2i", 0.4107, 0.5464, 0.2128], ["C", "2i", 0.4298, 0.6211, 0.0902], ["C", "2i", 0.4147, 0.3358, 0.4834], ["C", "2i", 0.4316, 0.5368, 0.5653], ["C", "2i", 0.4854, 0.6654, 0.1542], ["H", "2i", 0.0754, 0.0862, 0.7943], ["H", "2i", 0.2404, 0.28, 0.3176], ["H", "2i", 0.2528, 0.4251, 0.0358], ["H", "2i", 0.4502, 0.5801, 0.2624], ["H", "2i", 0.4874, 0.7188, 0.045], ["H", "2i", 0.4137, 0.2044, 0.8437], ["N", "2i", 0.074, 0.0916, 0.2653], ["I", "2i", 0.1458, 0.1705, 0.6262], ["F", "2i", 0.3314, 0.1805, 0.4643], ["F", "2i", 0.3699, 0.5785, 0.629]], "relaxed_in": "r²SCAN+rVV10", "before_relaxation": {"source": "a measured one from the Crystallography Open Database", "space_group": "P-1", "cell": {"a": 4.023, "b": 7.54, "c": 20.239, "alpha": 80.96, "beta": 85.29, "gamma": 84}, "sites": [["C", "2i", 0.015, 0.035, 0.0297], ["C", "2i", 0.018, 0.039, 0.2006], ["C", "2i", 0.031, 0.089, 0.0811], ["C", "2i", 0.084, 0.15, 0.1432], ["C", "2i", 0.185, 0.234, 0.266], ["C", "2i", 0.214, 0.321, 0.1463], ["C", "2i", 0.257, 0.362, 0.2089], ["C", "2i", 0.284, 0.444, 0.0893], ["C", "2i", 0.355, 0.37, 0.5482], ["C", "2i", 0.376, 0.533, 0.2139], ["C", "2i", 0.391, 0.605, 0.0941], ["C", "2i", 0.418, 0.343, 0.4851], ["C", "2i", 0.435, 0.534, 0.5631], ["C", "2i", 0.456, 0.646, 0.1579], ["H", "2i", 0.0634, 0.0708, 0.8017], ["H", "2i", 0.2253, 0.2608, 0.3078], ["H", "2i", 0.2567, 0.4145, 0.0473], ["H", "2i", 0.3964, 0.5658, 0.2557], ["H", "2i", 0.4216, 0.689, 0.0558], ["H", "2i", 0.4458, 0.2499, 0.8392], ["N", "2i", 0.068, 0.083, 0.2635], ["I", "2i", 0.1622, 0.1808, 0.6255], ["F", "2i", 0.346, 0.1866, 0.4684], ["F", "2i", 0.368, 0.5791, 0.6264]]}}, "values": {"formation_energy_eV_per_atom": -0.01, "energy_above_hull_meV_per_atom": 401, "cohesive_energy_eV_per_atom": 5.43, "band_gap_eV": 1.79, "gap_is_direct": true, "least_direct_gap_eV": 1.79, "density_g_per_cm3": 2.1, "volume_Å3_per_atom": 11.65, "magnetic_order": "none", "formation_energy_with_spin_orbit_eV_per_atom": -0.01, "band_gap_with_spin_orbit_eV": 1.74, "least_direct_gap_with_spin_orbit_eV": 1.74, "covalent_groups_of_non_metals_per_formula_unit": {"C22H12N2": 1, "C6F4I2": 1}, "dimensions_of_bonding": 0, "is_polar": false, "nearest_neighbours_Å": {"C–H": 1.08, "C–C": 1.22, "C–N": 1.32, "C–F": 1.34, "C–I": 2.1}, "neighbours": {"C1": "2 C at 1.22 and 1.35 Å (179° apart)", "C2 and C5": "1 H at 1.08 to 1.09 Å, 1 N at 1.32 to 1.34 Å and 1 C at 1.39 to 1.41 Å (N–C–C 123 to 124°)", "C3": "2 C at 1.22 and 1.41 Å (177° apart)", "C4, C6 and C7": "3 C at 1.39 to 1.43 Å", "C8, C10, C11 and C14": "1 H at 1.08 Å and 2 C at 1.37 to 1.41 Å (C–C–C 120 to 121°)", "C9": "2 C at 1.39 Å (117° apart) and 1 I at 2.10 Å", "C12 and C13": "1 F at 1.34 Å and 2 C at 1.39 Å", "H1, H2, H3, H4, H5 and H6": "1 C at 1.08 to 1.09 Å", "N": "2 C at 1.32 and 1.34 Å (119° apart)", "I": "1 C at 2.10 Å", "F1 and F2": "1 C at 1.34 Å"}, "lowest_mixture_of_other_formulas": [{"formula": "C", "share_of_atoms": 0.578}, {"formula": "NH4(HF)3F", "space_group": "R3c", "share_of_atoms": 0.25, "formation_energy_eV_per_atom": -1.365, "structure_is_from": "the Materials Project"}, {"formula": "NH4I3", "space_group": "Pnma", "share_of_atoms": 0.083, "formation_energy_eV_per_atom": -0.387, "structure_is_from": "the Materials Project"}, {"formula": "NH4I", "space_group": "P4/nmm", "share_of_atoms": 0.062, "formation_energy_eV_per_atom": -0.499, "structure_is_from": "the Materials Project"}, {"formula": "CH4", "space_group": "I-43m", "share_of_atoms": 0.026, "formation_energy_eV_per_atom": -0.258, "structure_is_from": "the Materials Project"}], "energy_above_that_mixture_meV_per_atom": 401}, "measured": ["Measured at an unlisted temperature: a = 4.023 Å, b = 7.540 Å, c = 20.239 Å, α = 80.96°, β = 85.29° and γ = 84.00° (Crihfield et al., Crystal Growth & Design, 2003; COD 4505686). The relaxed volume is 7.0% smaller. In the measured cell, the relaxed fractional coordinates put every atom but H within 0.21 Å of its measured place, and every H within 0.40 Å. A measured place of H is often rough, above all where it was found with X-rays, which hardly see H and put it too near the atom that it is bonded to. One C atom's 2 nearest C in the measured crystal lie at a mean of 1.35 Å, and in the relaxed one the same atoms lie at a mean of 1.39 Å. Either the calculation or the measurement may be at fault, since published coordinates are often much less sure than the cell.", "Measured: volume 12.53 Å³/atom (293 K, diffraction)."], "notes_on_the_results": {"notes": ["DFT reaches this structure both by itself and after a learned potential has taken the relaxation's first steps. No distortion of lower symmetry was looked for, except any that an order of spins or orbitals brings, so the crystal may be unstable against one.", "Its volume ends 7% smaller than in the measured structure from which it began. The calculation leaves out thermal and zero-point expansion.", "The strongest bonds, judged by their lengths, form separate C₂₂H₁₂N₂ and C₆I₂F₄ groups, and the shortest contact between those is H–H at 2.08 Å. That joins two of one kind of part, and not parts of different kinds. Between atoms other than H it is N–I at 2.80 Å.", "No moments survive from a start with parallel spins.", "The band gap is direct, at the zone-boundary point k = (0, 0.5, 0.5). The conduction bands are as low at Γ, to within 0.01 eV. Here k is in the reciprocal axes of the conventional cell.", "In our tests on crystals of molecules, so narrow a gap in r²SCAN+rVV10 was typically 25 to 40% narrower than HSE06's, which may itself be too narrow."]}, "run_times": {"relaxation_and_ground_state": ["The learned potential PET-MAD, first guess at the structure, which DFT may not use (48 atoms): 37 s on 4 vCPUs (AMD EPYC).", "r²SCAN+rVV10 single point, 3 runs (48 atoms): from 5 s (15 k-points) to 16 s (18 k-points, spin-polarised) on 16 vCPUs (AMD EPYC), summing to 36 s.", "r²SCAN+rVV10 relaxation, 5 runs (48 atoms): from 12 s (18 k-points, 2 steps) to 37 s (18 k-points, 14 steps) on 16 vCPUs (AMD EPYC), summing to 1.9 min.", "r²SCAN+rVV10 single point with band energies, 2 runs (48 atoms, 18 k-points): 14 s (bands at 40 k-points) and 26 s (bands at 75 k-points) on 16 vCPUs (AMD EPYC).", "r²SCAN+rVV10+SOC single point with band energies (48 atoms, 15 k-points, bands at 12 k-points): 27 s on 16 vCPUs (AMD EPYC).", "Together these used 61 vCPU-minutes."]}}